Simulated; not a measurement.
{"formula": "Ag2HgSnS4", "space_group": "I-42m", "property": "infrared spectrum", "method": {"name": "r²SCAN+rVV10, from the harmonic vibrations at Γ and the Born charges, with the response to a field in r²SCAN", "program": "dft", "known_error": "In our tests of r²SCAN on 200 measured infrared and Raman lines of 41 crystals, half of the frequencies were within 1.6% and nine in ten within 7%, soft ones worst, but no intensity was compared with a measurement."}, "notes": ["By symmetry, the optical modes are 2A1 + 2B1, seen in Raman spectra alone; 4B2 + 6E, seen in both Raman and infrared spectra; and A2, seen in neither.", "The lines are at their harmonic, transverse frequencies. Stability away from Γ wasn't calculated. Only some are described one by one, mostly the strongest. Intensities are areas, averaged over directions and for a mole of the formula as it's written. A relative one has the largest as 100. Brackets give the direction of the field that is absorbed. Only the main shares of the kinetic energy are given. A line with no motion named may still stretch bonds.", "The remaining notes are on the crystal's structure and ground state.", "The ground state's two gaps alone don't show whether spin–orbit coupling has inverted the bands.", "r²SCAN+rVV10 puts Cu's and Ag's filled d levels too high, so such a compound's gap is typically 0.6 to 1.1 eV too narrow, and can close."], "caution": "Some of these results are doubtful; see the notes after them.", "values": {"infrared_active_lines": 10, "strongest_line_cm-1": null}, "structure": {"cell": {"a": 5.721, "c": 11.885}, "sites": [["Ag", "4d", 0, 0.5, 0.25], ["Hg", "2a", 0, 0, 0], ["Sn", "2b", 0, 0, 0.5], ["S", "8i", 0.2385, 0.2385, 0.3772]], "relaxed_in": "r²SCAN+rVV10", "starting_structure": "a calculated one from the Alexandria database"}, "ground_state": {"method": "r²SCAN+rVV10", "program": "dft", "energy_above_hull_meV_per_atom": 21, "magnetic_order": "none"}, "notes_on_the_results": {"notes": ["In r²SCAN+rVV10 the least direct gap is only 0.27 eV, which is too small for us to rely on the response to a field. So the spectrum's numbers are only as calculated, and none but the number of lines counts as a value.", "Of the other modes, the infrared spectrum allows those at 40 and 56 cm⁻¹, and forbids those at 38, 234, 263, 264 and 324 cm⁻¹.", "The second strongest line, at 197 cm⁻¹, is 93% as strong as the strongest, so a small error could make them change places.", "The Born charges, as means over directions and each element's atoms, are 1.21 for Ag, 2.73 for Hg, 3.15 for Sn and −2.08 for S.", "The lowest frequency is too near zero to tell whether the crystal would distort, since for such a vibration a real one under 20 cm⁻¹ can't be told from an imaginary one.", "The highest longitudinal wave lies at 351 cm⁻¹.", "Spin–orbit coupling may invert the bands, and these values, which leave it out, could then be far off."]}, "run_times": {"this_property": ["r²SCAN+rVV10 finite-difference Γ-point phonons with their ground state, 2 runs (8 atoms): 2.5 min (200 k-points) and 7.0 min (864 k-points) on 16 vCPUs (Intel Xeon).", "r²SCAN DFPT permittivity and Born charges with their ground state, 2 runs (8 atoms): 33 min (200 k-points, 4,992-point k-mesh for the field's response in a reduced basis) and 2.6 h (864 k-points, 10,672-point k-mesh for the field's response in a reduced basis) on 32 vCPUs (Intel Xeon).", "Together these used 103 vCPU-hours."]}}